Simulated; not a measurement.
{"formula": "Cs2Na2ThSe4", "space_group": "C2/m", "property": "Bader charges", "method": {"name": "r²SCAN+rVV10, with Bader's analysis of the density", "program": "our DFT code", "known_error": "In our tests on over 100 crystals, our DFT code's and VASP's mean charges of an element differed by 0.01 e in the median, and by about 0.3 e at most, in perchlorates, where our DFT code's match a calculation with all the electrons."}, "notes": ["Sites are numbered by element in the order of the structure's list, and are given only where an element's atoms differ by 0.05 e or more.", "A Bader charge is not an oxidation state: in a salt it's usually smaller, and in an alloy it also counts how the atoms share the space.", "Our own script averages the atoms' charges, and gives any maximum of the density on a bond between two like atoms of a non-metal or metalloid to those atoms.", "The values leave out spin–orbit coupling.", "The remaining notes are on the crystal's structure and ground state.", "The gap in r²SCAN+rVV10 is typically 20 to 30% too narrow, by our tests."], "values": {"mean_charges_e": {"Cs": 0.78, "Na": 0.81, "Th": 2.24, "Se": -1.36}, "charges_of_unlike_sites_e": {"Se1": -1.4, "Se2": -1.31}, "mean_basin_volumes_Å3": {"Cs": 40.1, "Na": 9.5, "Th": 22.9, "Se": 42.7}}, "structure": {"cell": {"a": 16.667, "b": 4.5, "c": 8.344, "beta": 110.14}, "sites": [["Cs", "4i", 0.137, 0, 0.5612], ["Na", "4i", 0.3193, 0, 0.0242], ["Th", "2a", 0, 0, 0], ["Se", "4i", 0.1854, 0, 0.171], ["Se", "4i", 0.4912, 0, 0.2279]], "relaxed_in": "r²SCAN+rVV10", "starting_structure": "a calculated one from the Alexandria database"}, "ground_state": {"method": "r²SCAN+rVV10", "program": "our DFT code", "energy_above_hull_meV_per_atom": 27, "magnetic_order": "none"}, "run_times": {"this_property": ["Our DFT code, r²SCAN+rVV10 single point with Bader charges (9 atoms, 128 k-points): 33 s on 4 vCPUs (Intel Xeon)."]}}